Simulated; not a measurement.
{"formula": "Rb2LiAsO4", "space_group": "Cmc2_1", "property": "Seebeck coefficient against doping and temperature", "of": {"carriers": "holes"}, "method": {"name": "Boltzmann equation at a constant relaxation time, on HSE06's bands with spin–orbit coupling, as our own script fitted them to its levels and r²SCAN's", "program": "The DFT code and BoltzTraP2 26.3.1", "known_error": "In our only tests with gaps over 1 eV in r²SCAN, on three oxides and TiCoSb, whose gaps reach 2.2 eV, it fell short of all 14 measured coefficients, typically by a third."}, "notes": ["BoltzTraP2 interpolated the bands from 113 k-points that symmetry leaves distinct, and misses further points near the edges by about 1 meV.", "Each mass is that of one parabolic band with as many holes and the same conductivity or Seebeck coefficient.", "While one sign of carrier conducts, the coefficient depends on how the relaxation time changes with energy, and not on its length. The second set of values has scattering in proportion to the density of states, which in doped crystals missed measurements by more, nearly always falling short, and sometimes had the wrong sign.", "Doping only moves the Fermi level in the static crystal's bands, which is crude at 10²¹ per cm³. Phonon drag and polarons are left out, and whether the crystal can be so doped or so heated isn't calculated.", "The remaining notes are on the crystal's structure and ground state.", "The gap in r²SCAN is typically 20 to 30% too narrow, by our tests."], "caution": "Some of these results are doubtful; see the notes after them.", "values": {"net_doping_per_cm3": [1e+18, 1e+19, 1e+20, 1e+21], "seebeck_coefficient_microvolt_per_K": {"300 K": [732, 534, 338, 156], "600 K": [799, 601, 403, 205], "900 K": [834, 636, 437, 239]}, "seebeck_coefficient_with_scattering_by_density_of_states_microvolt_per_K": {"300 K": [653, 455, 262, 105], "600 K": [754, 556, 359, 168], "900 K": [803, 605, 406, 210]}, "seebeck_coefficient_by_axis_microvolt_per_K": {"a": {"300 K": [747, 548, 352, 165], "600 K": [803, 605, 406, 207], "900 K": [834, 635, 437, 238]}, "b": {"300 K": [697, 499, 305, 138], "600 K": [787, 588, 390, 197], "900 K": [830, 631, 433, 236]}, "c": {"300 K": [687, 489, 293, 113], "600 K": [782, 584, 386, 196], "900 K": [836, 638, 440, 245]}}, "conductivity_over_relaxation_time_1e18_per_ohm_m_s": {"300 K": [0.0056, 0.056, 0.55, 4.9], "600 K": [0.0037, 0.037, 0.37, 3.4], "900 K": [0.0025, 0.025, 0.25, 2.3]}, "conductivity_over_relaxation_time_by_axis_1e18_per_ohm_m_s": {"a": {"300 K": [0.013, 0.13, 1.3, 12], "600 K": [0.0091, 0.091, 0.9, 8.4], "900 K": [0.0061, 0.061, 0.61, 5.7]}, "b": {"300 K": [0.0006, 0.006, 0.057, 0.43], "600 K": [0.00033, 0.0033, 0.032, 0.29], "900 K": [0.00021, 0.0021, 0.021, 0.19]}, "c": {"300 K": [0.0036, 0.036, 0.34, 2.4], "600 K": [0.0018, 0.018, 0.18, 1.5], "900 K": [0.0012, 0.012, 0.12, 1.1]}}, "fermi_level_below_the_valence_band_top_eV": {"300 K": [-0.15, -0.09, -0.03, 0.04], "600 K": [-0.38, -0.26, -0.14, -0.01], "900 K": [-0.62, -0.44, -0.26, -0.08]}, "conductivity_mass_in_electron_masses": {"300 K": [5.0, 5.0, 5.1, 5.7], "600 K": [7.5, 7.5, 7.6, 8.3], "900 K": [11, 11, 11, 12]}, "seebeck_mass_in_electron_masses": {"300 K": [6.4, 6.4, 6.4, 6.5], "600 K": [5.3, 5.3, 5.3, 5.0], "900 K": [4.7, 4.7, 4.6, 4.4]}, "highest_power_factor_over_relaxation_time_1e10_W_per_m_K2_s": {"300 K": 12, "600 K": 14, "900 K": 13}, "doping_at_that_power_factor_per_cm3": {"300 K": 9e+20, "600 K": 1e+21, "900 K": 1e+21}, "seebeck_coefficient_at_that_power_factor_microvolt_per_K": {"300 K": 165, "600 K": 205, "900 K": 239}, "gap_of_these_bands_eV": 5.67}, "structure": {"cell": {"a": 5.803, "b": 11.713, "c": 7.876}, "sites": [["Rb", "4a", 0, 0.0583, 0], ["Rb", "4a", 0, 0.3962, 0.1483], ["Li", "4a", 0, 0.2039, 0.4192], ["As", "4a", 0, 0.3103, 0.7055], ["O", "4a", 0, 0.1666, 0.6732], ["O", "4a", 0, 0.3665, 0.5062], ["O", "8b", 0.2373, 0.355, 0.8107]], "relaxed_in": "r²SCAN", "starting_structure": "a measured one from the Crystallography Open Database"}, "ground_state": {"method": "r²SCAN", "program": "dft", "energy_above_hull_meV_per_atom": 0, "magnetic_order": "none"}, "notes_on_the_results": {"notes": ["The holes are so heavy that they may hop rather than move in bands, which the calculation assumes.", "The bands are r²SCAN's, corrected by a fit to HSE06's own levels at 38 k-points. Near the edges the fit misses a point that is left out of it by about 1 meV, on average.", "The bands have a gap of 5.67 eV, against a gap of 4.58 eV in r²SCAN with spin–orbit coupling.", "Within 0.3 eV of their top, the valence bands have maxima at the zone-boundary point k = (0, 1, 0) (one valley), at the zone-boundary point k = (0, 0, 0.5) (one valley, 0.06 eV lower) and at Γ (one valley, shared by 2 bands, 0.21 eV lower). Here k is in the reciprocal axes of the conventional cell. Valleys with a barrier of under 15 meV between them count as one.", "The values without an axis are for grains of all orientations side by side. It can conduct under 5% as well along b as it does at best, so the coefficient there is of little use.", "The highest power factor is sought among the dopings of 10¹⁷ to 10²¹ per cm³ that give the coefficient the carriers' own sign, and leave the Fermi level within 0.5 eV of the gap. At 600 and 900 K it is still rising at one of those limits."]}, "run_times": {"this_property": ["r²SCAN+SOC single point with band energies, 4 runs (16 atoms, 45 k-points): from 16 s (bands at 8 k-points) to 50 s (bands at 83 k-points) on 16 vCPUs (AMD EPYC), summing to 1.9 min.", "Gaussian-process model of a hybrid's correction to the bands, 3 runs: 2 s each on 4 vCPUs (AMD EPYC), summing to 6 s.", "HSE06+SOC single point with band energies, 3 runs (16 atoms, 3×3×3 k-mesh, light settings): from 3.0 min to 3.9 min (both of those: bands at 9 k-points) on 16 vCPUs (AMD EPYC), summing to 11 min.", "BoltzTraP2, band interpolation and Boltzmann transport (16 atoms, 26 bands, 113 irreducible k-points): 7 s on 4 vCPUs (AMD EPYC).", "BoltzTraP2, band interpolation and search for valleys (16 atoms, 26 bands, 113 irreducible k-points): 3 s on 4 vCPUs (AMD EPYC).", "Together these used 3.3 vCPU-hours."]}}